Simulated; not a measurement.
{"material": "amorphous SiO₂/largely crystalline HfO₂ with an oxide layer of 75% Nb and 25% Dy", "family": "dipole layers between amorphous silica and largely crystalline hafnia", "design": {"dopant": "Dy", "codopant": "Nb", "share": 75}, "added_cations_1e14_per_cm2": {"Dy": 1.81, "Nb": 5.44}, "method": "Learned potentials made this structure. NEP89 quenched the two films, and PET-MAD relaxed them, and then, with every mass set to 25 u, melted the middle of the stack at 5000 K, held it at 3200 K for 4.5 ps, cooled it to 1400 K in 9 ps and then to 100 K, and relaxed it. r²SCAN in our DFT code at 500 eV (PAW, Γ point, dipole correction) then relaxed it for up to 12 steps, towards 0.12 eV/Å. Atoms tagged 0 stayed where the potentials put them, and those tagged 2 moved as one body. The undoped stacks' and crystalline oxides' values were calculated beforehand in our DFT code, with the same PAW files. A threshold shift is the vacuum step of a blank, which is the same stack with a layer of HfO₂, less this stack's. The learned potential is poor for open 4f shells, so it melted Y in place of Dy, and only the DFT relaxation tells the two apart. There Dy is trivalent, with its 4f electrons held in the core, so their levels are left out of the gap.", "check_against_measurements": "This method missed its check: for six elements, differences between mean shifts were 0.32 V off, where 0.25 was allowed and predicting no change gives 0.44. That supports a large change's direction, and not its size. The other quantities are unchecked. Measured with Dy alone, in other stacks: about −0.25 V from a 1 nm cap, of which an unknown share reached the interface (Van Elshocht et al., Journal of Vacuum Science and Technology B 27, 209, 2009). No measured shift was compared for Nb.", "limits": "There is no silicon channel, gate metal or fixed charge, and the layer was put at the interface by hand. The potentials have no explicit long-range electrostatics. PET-MAD's energies favour large dipoles more than r²SCAN's do, so it probably exaggerates differences between layers. The slab's free faces can set its gap. The melt's height is fixed by an assumed volume for each oxide, which the added thickness mostly repeats.", "note": "This is one small glass. Its step scatters from glass to glass by 0.6 to 1.2 V, depending on the layer, so only the mean of many is a prediction. A state's shares are as our DFT code divides it among the atoms, and another division would give other shares.", "caution": "Some of these results are doubtful; see the notes after them.", "zero_of_the_shifts": "The blank only adds HfO₂ to HfO₂, which should shift nothing, yet its vacuum step lies 0.26 ± 0.05 V from that of the stack with no layer, for an unknown cause. So the zero of these shifts is unsure by about that much, and those from the blank were mostly more negative than the measured ones. This layer's mean shift is negative from the blank and positive from the stack with no layer, so the calculation doesn't show which way it moves a threshold.", "threshold_shift_of_all_cells_V": {"mean": -0.151, "standard_error": 0.07, "cells": 128, "mean_from_the_stack_with_no_layer": 0.113}, "r2SCAN": {"vacuum_step_hafnia_less_silica_eV": -1.531, "slab_gap_eV": 3.11, "highest_filled_state_shares": {"Si": 0.02, "O": 0.96, "Hf": 0.0, "Nb": 0.01, "Dy": 0.0}, "lowest_empty_state_shares": {"Si": 0.0, "O": 0.33, "Hf": 0.04, "Nb": 0.62, "Dy": 0.0}, "threshold_shift_V": 0.135, "largest_force_left_eV_per_angstrom": 0.074, "dopants": {"Dy": {"effective_coordination_number": 5.36, "oxygen_bond_angstrom": 2.251, "share_of_its_oxygens_on_Si": 0.0, "share_of_its_oxygens_on_Hf": 0.64}, "Nb": {"effective_coordination_number": 4.65, "oxygen_bond_angstrom": 1.904, "share_of_its_oxygens_on_Si": 0.23, "share_of_its_oxygens_on_Hf": 0.5}}, "Si_O_Si_bridges": 45, "oxygens_on_one_Si": 6, "O_O_bonds": 0}, "structure_from_the_learned_potentials": {"cell_angstrom": [10.5, 10.5, 30.0], "elements": "Si O O Si O O O O O O O O O O Si O O O O Si O Si O Si O O O Si O O Si O Si Si O O O O O Si O O Si Si Si Si Si O O O O O O Si Si O O O Si Si Si Si O O O O O O Si Si O O O O Hf O O Hf Hf O O Hf O O O O O Hf Hf O O Hf Hf O O Hf O O O O O Hf O O O Hf Hf Hf O O Hf O O O Hf O O O O O O O O Hf O Hf Hf Hf Hf O O O O O O O O Hf Hf Hf Hf O O O Nb O O Nb O O O O O O Nb O O O O O O Dy O Nb Dy O Nb Nb O O", "tags": "10011111001101001000000010101101100110010001010000011001001111001111100122122122222111111222112121112121222112121222112211221121211122121222111111111111111111111111111111", "positions_angstrom": [[5.848, 5.302, 10.042], [6.033, 1.217, 6.484], [3.886, 8.082, 8.8], [3.403, 5.22, 11.498], [1.444, 0.728, 11.994], [0.496, 6.551, 12.058], [10.266, 0.425, 9.927], [7.244, 4.606, 10.446], [4.447, 2.524, 8.211], [1.002, 2.716, 5.447], [2.821, 2.725, 12.899], [7.644, 2.295, 11.473], [8.086, 0.843, 8.17], [1.505, 7.951, 9.969], [3.244, 1.565, 8.74], [6.092, 9.52, 8.016], [1.925, 4.595, 11.253], [9.304, 9.105, 8.219], [6.905, 5.936, 6.213], [1.547, 9.244, 6.051], [5.449, 5.414, 8.463], [9.769, 4.477, 8.68], [0.288, 3.91, 7.58], [2.596, 6.413, 6.174], [6.636, 0.272, 12.765], [10.462, 9.365, 5.772], [7.874, 10.238, 10.464], [6.982, 0.121, 7.186], [4.914, 8.003, 12.942], [4.617, 4.45, 10.731], [2.14, 1.703, 6.062], [9.635, 4.193, 11.824], [4.891, 7.732, 11.351], [4.805, 9.402, 8.987], [7.857, 9.764, 6.118], [9.126, 3.222, 9.459], [3.566, 6.76, 11.047], [8.753, 5.523, 7.99], [1.642, 5.239, 5.576], [2.783, 1.591, 11.755], [5.622, 3.816, 6.312], [9.032, 7.354, 6.155], [8.516, 5.862, 6.426], [7.83, 0.705, 11.784], [4.952, 2.414, 6.66], [0.047, 0.111, 11.518], [9.152, 8.893, 6.584], [4.192, 6.049, 6.155], [2.104, 0.169, 5.51], [2.278, 7.878, 5.469], [9.487, 4.816, 5.565], [2.766, 2.019, 10.198], [0.023, 9.031, 11.776], [5.515, 5.344, 6.827], [2.284, 7.912, 8.551], [5.108, 9.165, 10.573], [2.138, 6.531, 7.729], [2.01, 1.713, 7.698], [8.917, 10.377, 9.189], [1.207, 7.946, 11.579], [0.388, 5.155, 11.271], [8.398, 3.574, 10.866], [3.814, 0.082, 8.578], [1.738, 9.137, 7.655], [0.031, 5.419, 9.734], [9.319, 0.663, 12.432], [6.043, 6.758, 10.736], [4.467, 10.338, 14.331], [5.18, 0.79, 13.227], [0.465, 4.179, 5.99], [3.65, 2.209, 5.713], [4.173, 0.784, 11.953], [7.276, 10.109, 24.486], [2.029, 3.098, 24.504], [7.32, 8.225, 20.412], [2.029, 10.102, 24.492], [4.472, 6.595, 24.553], [2.294, 8.397, 20.344], [5.901, 3.098, 23.012], [9.716, 3.102, 24.55], [7.276, 3.105, 24.48], [0.656, 10.103, 23.02], [9.718, 6.605, 24.544], [3.345, 8.933, 18.439], [10.462, 1.165, 14.957], [8.709, 6.63, 20.893], [3.477, 3.178, 20.692], [4.932, 3.005, 19.229], [7.432, 4.892, 20.413], [2.028, 6.605, 24.502], [4.472, 3.093, 24.548], [0.658, 3.104, 23.029], [2.354, 4.867, 20.44], [6.163, 3.17, 20.911], [10.041, 4.853, 22.734], [4.839, 10.187, 19.177], [2.065, 8.35, 22.54], [8.324, 0.004, 17.922], [6.143, 10.033, 20.881], [0.485, 10.018, 17.198], [7.313, 8.352, 22.535], [10.05, 6.605, 19.464], [10.039, 8.354, 22.728], [3.33, 6.626, 19.694], [2.068, 4.855, 22.547], [8.571, 8.353, 24.117], [3.32, 1.345, 24.125], [7.612, 1.232, 20.556], [5.887, 8.38, 18.875], [7.314, 4.86, 22.531], [2.176, 1.384, 20.384], [4.472, 10.095, 24.55], [8.666, 2.925, 20.386], [9.718, 10.103, 24.543], [8.568, 1.353, 24.114], [7.312, 1.354, 22.528], [6.171, 4.67, 18.796], [8.889, 5.024, 18.912], [10.04, 1.356, 22.73], [4.785, 1.346, 22.728], [3.623, 1.386, 18.879], [6.214, 6.547, 20.898], [4.79, 4.849, 22.737], [3.32, 8.345, 24.126], [3.399, 4.208, 18.378], [4.127, 7.277, 17.767], [8.568, 4.853, 24.117], [10.133, 10.004, 19.019], [5.902, 10.099, 23.018], [0.936, 3.22, 20.797], [0.521, 1.408, 19.062], [0.936, 10.111, 20.808], [2.064, 1.358, 22.54], [4.788, 8.347, 22.735], [5.193, 4.66, 15.282], [7.278, 6.604, 24.496], [5.866, 10.307, 17.046], [0.659, 6.604, 23.025], [5.907, 6.599, 23.022], [3.324, 4.846, 24.13], [10.066, 3.264, 18.933], [8.638, 2.522, 17.623], [3.442, 10.091, 20.68], [6.015, 6.634, 16.991], [2.077, 4.548, 17.114], [5.776, 2.861, 17.142], [4.042, 7.911, 15.75], [0.097, 9.904, 15.445], [1.027, 6.561, 20.956], [7.985, 4.706, 15.909], [8.993, 8.932, 15.484], [0.372, 3.699, 16.921], [3.717, 5.181, 13.102], [7.611, 1.539, 15.37], [3.972, 3.666, 14.179], [8.672, 8.014, 18.735], [1.756, 9.213, 14.818], [2.704, 3.615, 15.567], [2.426, 6.31, 16.903], [0.964, 4.994, 18.912], [5.254, 2.293, 13.855], [9.332, 2.884, 15.548], [0.728, 8.253, 19.078], [6.4, 4.767, 16.732], [7.396, 8.614, 17.0], [8.691, 10.062, 20.526], [7.056, 1.308, 17.073], [3.521, 8.702, 14.181], [2.404, 8.358, 12.56], [6.215, 1.352, 19.121]]}, "structure_after_r2SCAN": {"cell_angstrom": [10.5, 10.5, 30.0], "elements": "Si O O Si O O O O O O O O O O Si O O O O Si O Si O Si O O O Si O O Si O Si Si O O O O O Si O O Si Si Si Si Si O O O O O O Si Si O O O Si Si Si Si O O O O O O Si Si O O O O Hf O O Hf Hf O O Hf O O O O O Hf Hf O O Hf Hf O O Hf O O O O O Hf O O O Hf Hf Hf O O Hf O O O Hf O O O O O O O O Hf O Hf Hf Hf Hf O O O O O O O O Hf Hf Hf Hf O O O Nb O O Nb O O O O O O Nb O O O O O O Dy O Nb Dy O Nb Nb O O", "tags": "10011111001101001000000010101101100110010001010000011001001111001111100122122122222111111222112121112121222112121222112211221121211122121222111111111111111111111111111111", "positions_angstrom": [[5.868, 5.285, 10.035], [6.033, 1.217, 6.484], [3.886, 8.082, 8.8], [3.432, 5.191, 11.517], [1.432, 0.746, 11.998], [0.567, 6.54, 12.073], [10.261, 0.4, 9.942], [7.263, 4.596, 10.452], [4.447, 2.524, 8.211], [1.002, 2.716, 5.447], [2.854, 2.718, 12.877], [7.665, 2.287, 11.481], [8.086, 0.843, 8.17], [1.524, 7.952, 9.977], [3.244, 1.565, 8.74], [6.092, 9.52, 8.016], [1.952, 4.58, 11.243], [9.304, 9.105, 8.219], [6.905, 5.936, 6.213], [1.547, 9.244, 6.051], [5.449, 5.414, 8.463], [9.769, 4.477, 8.68], [0.288, 3.91, 7.58], [2.596, 6.413, 6.174], [6.631, 0.234, 12.755], [10.462, 9.365, 5.772], [7.866, 10.234, 10.458], [6.982, 0.121, 7.186], [5.0, 7.919, 12.936], [4.655, 4.432, 10.757], [2.14, 1.703, 6.062], [9.666, 4.188, 11.812], [4.913, 7.705, 11.332], [4.805, 9.402, 8.987], [7.857, 9.764, 6.118], [9.133, 3.217, 9.457], [3.589, 6.728, 11.051], [8.753, 5.523, 7.99], [1.642, 5.239, 5.576], [2.787, 1.571, 11.75], [5.622, 3.816, 6.312], [9.032, 7.354, 6.155], [8.516, 5.862, 6.426], [7.826, 0.692, 11.784], [4.952, 2.414, 6.66], [0.05, 0.093, 11.535], [9.152, 8.893, 6.584], [4.192, 6.049, 6.155], [2.104, 0.169, 5.51], [2.278, 7.878, 5.469], [9.487, 4.816, 5.565], [2.775, 2.012, 10.199], [0.07, 9.018, 11.818], [5.515, 5.344, 6.827], [2.284, 7.912, 8.551], [5.109, 9.15, 10.574], [2.138, 6.531, 7.729], [2.01, 1.713, 7.698], [8.914, 10.371, 9.19], [1.269, 7.948, 11.595], [0.421, 5.154, 11.264], [8.42, 3.567, 10.872], [3.814, 0.082, 8.578], [1.738, 9.137, 7.655], [0.04, 5.419, 9.733], [9.31, 0.636, 12.435], [6.066, 6.751, 10.699], [4.457, 10.254, 14.32], [5.167, 0.726, 13.22], [0.465, 4.179, 5.99], [3.65, 2.209, 5.713], [4.163, 0.74, 11.947], [7.448, 9.884, 24.557], [2.2, 2.873, 24.574], [7.479, 8.004, 20.469], [2.2, 9.878, 24.562], [4.643, 6.37, 24.623], [2.449, 8.168, 20.405], [6.072, 2.873, 23.083], [9.887, 2.877, 24.62], [7.447, 2.88, 24.55], [0.827, 9.878, 23.091], [9.889, 6.38, 24.614], [3.498, 8.712, 18.521], [10.553, 0.845, 14.981], [8.87, 6.412, 20.968], [3.638, 2.979, 20.736], [5.092, 2.781, 19.28], [7.579, 4.665, 20.477], [2.199, 6.38, 24.573], [4.643, 2.868, 24.618], [0.829, 2.88, 23.1], [2.504, 4.652, 20.511], [6.319, 2.934, 20.976], [10.212, 4.628, 22.805], [4.994, 9.959, 19.254], [2.236, 8.126, 22.611], [8.484, -0.266, 17.919], [6.3, 9.821, 20.953], [0.665, 9.801, 17.252], [7.484, 8.127, 22.606], [10.194, 6.379, 19.536], [10.21, 8.129, 22.799], [3.468, 6.392, 19.738], [2.239, 4.63, 22.618], [8.742, 8.128, 24.188], [3.492, 1.121, 24.196], [7.754, 1.017, 20.626], [6.052, 8.17, 18.945], [7.486, 4.636, 22.602], [2.337, 1.157, 20.453], [4.642, 9.87, 24.621], [8.825, 2.686, 20.451], [9.889, 9.878, 24.614], [8.739, 1.128, 24.185], [7.482, 1.129, 22.599], [6.326, 4.437, 18.862], [9.047, 4.783, 19.003], [10.211, 1.131, 22.801], [4.956, 1.121, 22.799], [3.782, 1.153, 18.964], [6.373, 6.326, 20.964], [4.961, 4.624, 22.808], [3.491, 8.12, 24.196], [3.554, 3.944, 18.363], [4.26, 7.079, 17.779], [8.739, 4.628, 24.188], [10.295, 9.781, 19.056], [6.073, 9.874, 23.088], [1.096, 3.001, 20.859], [0.685, 1.176, 19.134], [1.1, 9.884, 20.871], [2.236, 1.133, 22.611], [4.959, 8.122, 22.805], [5.262, 4.5, 15.349], [7.449, 6.379, 24.567], [6.012, 10.06, 17.091], [0.83, 6.379, 23.096], [6.078, 6.374, 23.093], [3.494, 4.621, 24.201], [10.221, 3.026, 19.0], [8.804, 2.253, 17.691], [3.604, 9.858, 20.76], [6.149, 6.389, 17.07], [2.198, 4.352, 17.174], [5.925, 2.635, 17.193], [4.218, 7.784, 15.787], [0.225, 9.603, 15.512], [1.183, 6.339, 21.024], [8.099, 4.429, 15.948], [9.158, 8.604, 15.571], [0.509, 3.452, 17.003], [3.74, 5.166, 13.131], [7.732, 1.325, 15.421], [4.007, 3.616, 14.181], [8.804, 7.766, 18.797], [1.844, 8.839, 14.893], [2.742, 3.479, 15.553], [2.573, 6.116, 16.969], [1.123, 4.779, 18.973], [5.263, 2.217, 13.862], [9.491, 2.616, 15.619], [0.872, 8.03, 19.15], [6.517, 4.519, 16.77], [7.532, 8.348, 17.053], [8.839, 9.858, 20.546], [7.202, 1.049, 17.121], [3.638, 8.556, 14.206], [2.495, 8.395, 12.532], [6.38, 1.124, 19.164]]}, "notes_on_the_results": {"known_limit": "Where our DFT code holds a lanthanide's 4f shell in the core, it uses pslibrary's PAW files with an added f projector. That projector was set by agreement with VASP, so a repeat in VASP isn't wholly independent. "}, "run_times": ["melt and quench of 2 cells with the learned potential PET-MAD, 64 runs (170 atoms): 2,602 to 6,623 s each on 4 vCPUs (AMD EPYC, Intel Xeon).", "r²SCAN relaxation in our DFT code, 128 runs (170 atoms): 112 to 731 s each on 16 vCPUs (AMD EPYC, Intel Xeon).", "HSE06 single point in our DFT code, 4 runs (170 atoms): 587 to 910 s each on 16 vCPUs (AMD EPYC, Intel Xeon)."]}